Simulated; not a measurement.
{"material": "amorphous B₀.₆Nd₀.₄O₁.₅ on GaN", "family": "amorphous insulators on GaN and silicon carbide", "design": {"channel": "GaN", "host": "B", "guest": "Nd", "share": 0.4, "nitrogen": 0}, "what": "one periodic stack of amorphous B₀.₆Nd₀.₄O₁.₅ and GaN(0001), with two interfaces", "formula": "Ga120Nd19B29H18N120O81", "method": "Quenched from the melt with the learned potential PET-MAD, and partly relaxed in r²SCAN (our DFT code) with the channel's inner planes held. The barriers use this stack's line-up, HSE06 edges for the channel, and dielectric-dependent PBE0 edges for the vibrating glass. The channel is two mirrored halves, whose backs are capped with hydrogen and face each other across a gap.", "check_against_measurements": {"summary": "Barriers for holes were compared with 18 photoemission values from three groups, mostly of simple oxides on GaN. A change of insulator within one group's values was 0.63 eV off, against 1.03 eV for predicting no change, but among the metal oxides alone it was hardly better than predicting no change. Barriers for electrons failed the same check (1.6 eV off, no better than no change), and oxynitrides, the interface's own dipole and the other properties are unchecked.", "properties": {"barrier for holes": {"bar": "missed, with an error in a change of 0.63 eV, where 0.5 was allowed and predicting no change gives 1.03", "least_change_taken_as_resolved": "0.65 eV"}}, "failed": {"barrier for electrons": "an error in a change of 1.63 eV, against a bar of 0.50 and 1.60 for predicting no change"}}, "known_limit": "Against 12 measured cases on GaN and SiC, ten of this method's conduction edges were within about 0.8 eV, as often high as low. MgO's was about 3 eV too low, and that of an oxide of Al and Ti 1.5 eV too high. So a change in the barrier for electrons between insulators was no better than predicting none. Where our DFT code holds a lanthanide's 4f shell in the core, it uses pslibrary's PAW files with an added f projector. That projector was set by agreement with VASP, so a repeat in VASP isn't wholly independent.", "caveats": ["The learned potential treated Nd as La. DFT has Nd with its 4f shell in the core, so the edges leave out any 4f levels.", "By our own rule, a cell is partly crystallised if its cations' strongest Bragg peak is over half a perfect crystal's. Glassy ones have 0.15 to 0.4 of it, and some lie between.", "The hybrid's gaps of these glasses can miss those of real films by about 2 eV either way. Silica's is 9.9 eV against a measured 8.9 (Afanas'ev and Stesmans, 2000), and MgO's barriers on GaN are 2.3 eV for holes and 0.1 for electrons, against a measured 1.2 and 2.8 (Supardan and colleagues, 2019)."], "quench_ps": 14.1, "partly_crystallised": false, "strongest_bragg_peak_of_the_cations": 0.137, "barriers_ev": {"electrons": 3.418, "holes": 0.565}, "r2scan_gap_at_one_k_point_ev": 1.766, "largest_force_left_ev_angstrom": 0.146, "structure_from_learned_potential": {"lattice_angstrom": [[9.567, 5.524, 0.0], [-9.567, 5.524, 0.0], [0.0, 0.0, 46.372]], "sites_fractional": [["Ga", 0.003, 0.4955, 0.6026], ["Ga", 0.1721, 0.8411, 0.6032], ["Ga", 0.997, 0.9972, 0.608], ["Ga", 0.1664, 0.3326, 0.6013], ["Ga", 0.3369, 0.6689, 0.6038], ["Ga", 0.3311, 0.1645, 0.6053], ["Ga", 0.5013, 0.5081, 0.6048], ["Ga", 0.671, 0.8412, 0.6026], ["Ga", 0.5051, 0.0066, 0.6037], ["Ga", 0.6668, 0.3303, 0.6058], ["Ga", 0.8386, 0.6687, 0.6059], ["Ga", 0.8343, 0.1645, 0.6037], ["N", 0.1684, 0.6696, 0.5921], ["N", 0.3381, 0.0044, 0.5902], ["N", 0.1649, 0.1638, 0.5918], ["N", 0.3332, 0.5014, 0.59], ["N", 0.5006, 0.8369, 0.5907], ["N", 0.4991, 0.3363, 0.5934], ["N", 0.6722, 0.6713, 0.5916], ["N", 0.8393, 0.0021, 0.5898], ["N", 0.6708, 0.169, 0.59], ["N", 0.8348, 0.4984, 0.5924], ["N", 0.003, 0.8359, 0.5914], ["N", 0.9986, 0.3303, 0.5895], ["Ga", 0.1672, 0.6674, 0.5489], ["Ga", 0.3343, 0.0009, 0.5484], ["Ga", 0.1657, 0.1647, 0.5493], ["Ga", 0.3338, 0.5004, 0.5483], ["Ga", 0.5003, 0.8342, 0.5486], ["Ga", 0.4997, 0.3335, 0.5498], ["Ga", 0.6679, 0.6674, 0.5492], ["Ga", 0.8351, 0.0006, 0.5485], ["Ga", 0.6675, 0.1671, 0.5485], ["Ga", 0.8329, 0.4997, 0.5494], ["Ga", 0.9998, 0.8342, 0.5493], ["Ga", 0.999, 0.3322, 0.5479], ["N", 0.0, 0.5, 0.5353], ["N", 0.1667, 0.8333, 0.5353], ["N", 0.0, 0.0, 0.5353], ["N", 0.1667, 0.3333, 0.5353], ["N", 0.3333, 0.6667, 0.5353], ["N", 0.3333, 0.1667, 0.5353], ["N", 0.5, 0.5, 0.5353], ["N", 0.6667, 0.8333, 0.5353], ["N", 0.5, 0.0, 0.5353], ["N", 0.6667, 0.3333, 0.5353], ["N", 0.8333, 0.6667, 0.5353], ["N", 0.8333, 0.1667, 0.5353], ["Ga", 0.0, 0.5, 0.493], ["Ga", 0.1667, 0.8333, 0.493], ["Ga", 0.0, 0.0, 0.493], ["Ga", 0.1667, 0.3333, 0.493], ["Ga", 0.3333, 0.6667, 0.493], ["Ga", 0.3333, 0.1667, 0.493], ["Ga", 0.5, 0.5, 0.493], ["Ga", 0.6667, 0.8333, 0.493], ["Ga", 0.5, 0.0, 0.493], ["Ga", 0.6667, 0.3333, 0.493], ["Ga", 0.8333, 0.6667, 0.493], ["Ga", 0.8333, 0.1667, 0.493], ["N", 0.1667, 0.6667, 0.4792], ["N", 0.3333, 1.0, 0.4792], ["N", 0.1667, 0.1667, 0.4792], ["N", 0.3333, 0.5, 0.4792], ["N", 0.5, 0.8333, 0.4792], ["N", 0.5, 0.3333, 0.4792], ["N", 0.6667, 0.6667, 0.4792], ["N", 0.8333, 1.0, 0.4792], ["N", 0.6667, 0.1667, 0.4792], ["N", 0.8333, 0.5, 0.4792], ["N", 0.0, 0.8333, 0.4792], ["N", 1.0, 0.3333, 0.4792], ["Ga", 0.1667, 0.6667, 0.437], ["Ga", 0.3333, 1.0, 0.437], ["Ga", 0.1667, 0.1667, 0.437], ["Ga", 0.3333, 0.5, 0.437], ["Ga", 0.5, 0.8333, 0.437], ["Ga", 0.5, 0.3333, 0.437], ["Ga", 0.6667, 0.6667, 0.437], ["Ga", 0.8333, 1.0, 0.437], ["Ga", 0.6667, 0.1667, 0.437], ["Ga", 0.8333, 0.5, 0.437], ["Ga", 0.0, 0.8333, 0.437], ["Ga", 1.0, 0.3333, 0.437], ["N", 0.0, 0.5, 0.4232], ["N", 0.1667, 0.8333, 0.4232], ["N", 0.0, 0.0, 0.4232], ["N", 0.1667, 0.3333, 0.4232], ["N", 0.3333, 0.6667, 0.4232], ["N", 0.3333, 0.1667, 0.4232], ["N", 0.5, 0.5, 0.4232], ["N", 0.6667, 0.8333, 0.4232], ["N", 0.5, 0.0, 0.4232], ["N", 0.6667, 0.3333, 0.4232], ["N", 0.8333, 0.6667, 0.4232], ["N", 0.8333, 0.1667, 0.4232], ["Ga", 0.0, 0.5, 0.381], ["Ga", 0.1667, 0.8333, 0.381], ["Ga", 0.0, 0.0, 0.381], ["Ga", 0.1667, 0.3333, 0.381], ["Ga", 0.3333, 0.6667, 0.381], ["Ga", 0.3333, 0.1667, 0.381], ["Ga", 0.5, 0.5, 0.381], ["Ga", 0.6667, 0.8333, 0.381], ["Ga", 0.5, 0.0, 0.381], ["Ga", 0.6667, 0.3333, 0.381], ["Ga", 0.8333, 0.6667, 0.381], ["Ga", 0.8333, 0.1667, 0.381], ["N", 0.1667, 0.6667, 0.3672], ["N", 0.3333, 1.0, 0.3672], ["N", 0.1667, 0.1667, 0.3672], ["N", 0.3333, 0.5, 0.3672], ["N", 0.5, 0.8333, 0.3672], ["N", 0.5, 0.3333, 0.3672], ["N", 0.6667, 0.6667, 0.3672], ["N", 0.8333, 1.0, 0.3672], ["N", 0.6667, 0.1667, 0.3672], ["N", 0.8333, 0.5, 0.3672], ["N", 0.0, 0.8333, 0.3672], ["N", 1.0, 0.3333, 0.3672], ["H", 0.3333, 1.0, 0.3452], ["H", 0.1667, 0.1667, 0.3452], ["H", 0.3333, 0.5, 0.3452], ["H", 0.5, 0.8333, 0.3452], ["H", 0.6667, 0.6667, 0.3452], ["H", 0.6667, 0.1667, 0.3452], ["H", 0.8333, 0.5, 0.3452], ["H", 0.0, 0.8333, 0.3452], ["H", 1.0, 0.3333, 0.3452], ["Ga", 0.0054, 0.5036, 0.9997], ["Ga", 0.1674, 0.8264, 0.9997], ["Ga", 0.9886, 0.9906, 1.0], ["Ga", 0.17, 0.3304, 0.001], ["Ga", 0.3383, 0.6649, 0.9964], ["Ga", 0.3309, 0.163, 0.0027], ["Ga", 0.5085, 0.4974, 0.9966], ["Ga", 0.6645, 0.8344, 0.0018], ["Ga", 0.4988, 0.997, 0.9994], ["Ga", 0.6695, 0.3242, 0.001], ["Ga", 0.8314, 0.6631, 0.0079], ["Ga", 0.8346, 0.1662, 0.0012], ["N", 0.1732, 0.6648, 0.0138], ["N", 0.329, 0.9954, 0.0137], ["N", 0.1591, 0.1572, 0.0139], ["N", 0.3402, 0.4978, 0.0119], ["N", 0.4974, 0.8303, 0.0139], ["N", 0.5031, 0.3296, 0.013], ["N", 0.6662, 0.6659, 0.0145], ["N", 0.8319, 0.9999, 0.0149], ["N", 0.6659, 0.1594, 0.0152], ["N", 0.8339, 0.4969, 0.0143], ["N", 0.0008, 0.8304, 0.0138], ["N", 0.0044, 0.336, 0.0132], ["Ga", 0.1686, 0.6665, 0.0556], ["Ga", 0.3332, 0.999, 0.056], ["Ga", 0.1653, 0.1655, 0.0563], ["Ga", 0.335, 0.5011, 0.0548], ["Ga", 0.4986, 0.8327, 0.0557], ["Ga", 0.501, 0.3339, 0.0557], ["Ga", 0.6644, 0.6662, 0.0569], ["Ga", 0.8332, 0.0003, 0.0566], ["Ga", 0.666, 0.1648, 0.0565], ["Ga", 0.8337, 0.4979, 0.057], ["Ga", 0.0023, 0.835, 0.0568], ["Ga", 0.0009, 0.334, 0.0559], ["N", 0.0, 0.5, 0.0698], ["N", 0.1667, 0.8333, 0.0698], ["N", 0.0, 0.0, 0.0698], ["N", 0.1667, 0.3333, 0.0698], ["N", 0.3333, 0.6667, 0.0698], ["N", 0.3333, 0.1667, 0.0698], ["N", 0.5, 0.5, 0.0698], ["N", 0.6667, 0.8333, 0.0698], ["N", 0.5, 0.0, 0.0698], ["N", 0.6667, 0.3333, 0.0698], ["N", 0.8333, 0.6667, 0.0698], ["N", 0.8333, 0.1667, 0.0698], ["Ga", 0.0, 0.5, 0.112], ["Ga", 0.1667, 0.8333, 0.112], ["Ga", 0.0, 0.0, 0.112], ["Ga", 0.1667, 0.3333, 0.112], ["Ga", 0.3333, 0.6667, 0.112], ["Ga", 0.3333, 0.1667, 0.112], ["Ga", 0.5, 0.5, 0.112], ["Ga", 0.6667, 0.8333, 0.112], ["Ga", 0.5, 0.0, 0.112], ["Ga", 0.6667, 0.3333, 0.112], ["Ga", 0.8333, 0.6667, 0.112], ["Ga", 0.8333, 0.1667, 0.112], ["N", 0.1667, 0.6667, 0.1258], ["N", 0.3333, 1.0, 0.1258], ["N", 0.1667, 0.1667, 0.1258], ["N", 0.3333, 0.5, 0.1258], ["N", 0.5, 0.8333, 0.1258], ["N", 0.5, 0.3333, 0.1258], ["N", 0.6667, 0.6667, 0.1258], ["N", 0.8333, 1.0, 0.1258], ["N", 0.6667, 0.1667, 0.1258], ["N", 0.8333, 0.5, 0.1258], ["N", 0.0, 0.8333, 0.1258], ["N", 1.0, 0.3333, 0.1258], ["Ga", 0.1667, 0.6667, 0.168], ["Ga", 0.3333, 1.0, 0.168], ["Ga", 0.1667, 0.1667, 0.168], ["Ga", 0.3333, 0.5, 0.168], ["Ga", 0.5, 0.8333, 0.168], ["Ga", 0.5, 0.3333, 0.168], ["Ga", 0.6667, 0.6667, 0.168], ["Ga", 0.8333, 1.0, 0.168], ["Ga", 0.6667, 0.1667, 0.168], ["Ga", 0.8333, 0.5, 0.168], ["Ga", 0.0, 0.8333, 0.168], ["Ga", 1.0, 0.3333, 0.168], ["N", 0.0, 0.5, 0.1818], ["N", 0.1667, 0.8333, 0.1818], ["N", 0.0, 0.0, 0.1818], ["N", 0.1667, 0.3333, 0.1818], ["N", 0.3333, 0.6667, 0.1818], ["N", 0.3333, 0.1667, 0.1818], ["N", 0.5, 0.5, 0.1818], ["N", 0.6667, 0.8333, 0.1818], ["N", 0.5, 0.0, 0.1818], ["N", 0.6667, 0.3333, 0.1818], ["N", 0.8333, 0.6667, 0.1818], ["N", 0.8333, 0.1667, 0.1818], ["Ga", 0.0, 0.5, 0.224], ["Ga", 0.1667, 0.8333, 0.224], ["Ga", 0.0, 0.0, 0.224], ["Ga", 0.1667, 0.3333, 0.224], ["Ga", 0.3333, 0.6667, 0.224], ["Ga", 0.3333, 0.1667, 0.224], ["Ga", 0.5, 0.5, 0.224], ["Ga", 0.6667, 0.8333, 0.224], ["Ga", 0.5, 0.0, 0.224], ["Ga", 0.6667, 0.3333, 0.224], ["Ga", 0.8333, 0.6667, 0.224], ["Ga", 0.8333, 0.1667, 0.224], ["N", 0.1667, 0.6667, 0.2378], ["N", 0.3333, 1.0, 0.2378], ["N", 0.1667, 0.1667, 0.2378], ["N", 0.3333, 0.5, 0.2378], ["N", 0.5, 0.8333, 0.2378], ["N", 0.5, 0.3333, 0.2378], ["N", 0.6667, 0.6667, 0.2378], ["N", 0.8333, 1.0, 0.2378], ["N", 0.6667, 0.1667, 0.2378], ["N", 0.8333, 0.5, 0.2378], ["N", 0.0, 0.8333, 0.2378], ["N", 1.0, 0.3333, 0.2378], ["H", 0.3333, 1.0, 0.2598], ["H", 0.1667, 0.1667, 0.2598], ["H", 0.3333, 0.5, 0.2598], ["H", 0.5, 0.8333, 0.2598], ["H", 0.6667, 0.6667, 0.2598], ["H", 0.6667, 0.1667, 0.2598], ["H", 0.8333, 0.5, 0.2598], ["H", 0.0, 0.8333, 0.2598], ["H", 1.0, 0.3333, 0.2598], ["O", 0.95, 0.0736, 0.8966], ["O", 0.0284, 0.29, 0.832], ["O", 0.3284, 0.3739, 0.8603], ["Nd", 0.0006, 0.6602, 0.7553], ["Nd", 0.4236, 0.4274, 0.8117], ["B", 0.0609, 0.1859, 0.8239], ["B", 0.5613, 0.9999, 0.8786], ["O", 0.3106, 0.1755, 0.9618], ["O", 0.2242, 0.5089, 0.8477], ["O", 0.5866, 0.8905, 0.7781], ["Nd", 0.7758, 0.2128, 0.7216], ["B", 0.1023, 0.4365, 0.8316], ["O", 0.5063, 0.5642, 0.6427], ["B", 0.6156, 0.248, 0.7794], ["O", 0.5731, 0.9823, 0.7328], ["O", 0.0431, 0.4818, 0.6428], ["O", 0.6497, 0.5869, 0.7624], ["B", 0.1188, 0.4279, 0.655], ["B", 0.45, 0.6349, 0.6558], ["O", 0.6799, 0.8886, 0.6416], ["O", 0.4774, 0.002, 0.9612], ["O", 0.5325, 0.1296, 0.7954], ["O", 0.6329, 0.5339, 0.8434], ["O", 0.9274, 0.9394, 0.9611], ["O", 0.7511, 0.4671, 0.7359], ["B", 0.0654, 0.8324, 0.8624], ["O", 0.56, 0.5084, 0.9588], ["O", 0.4353, 0.9893, 0.8757], ["O", 0.4951, 0.2347, 0.9271], ["O", 0.1168, 0.1598, 0.7515], ["O", 0.8898, 0.1301, 0.7615], ["O", 0.7224, 0.3145, 0.9637], ["B", 0.7537, 0.5461, 0.7125], ["O", 0.5153, 0.0404, 0.6434], ["B", 0.3774, 0.1363, 0.9381], ["B", 0.7592, 0.0181, 0.6562], ["O", 0.005, 0.5376, 0.9608], ["O", 0.6512, 0.2982, 0.877], ["Nd", 0.3883, 0.1914, 0.878], ["Nd", 0.0811, 0.9761, 0.7904], ["O", 0.2972, 0.9903, 0.8078], ["O", 0.5961, 0.154, 0.687], ["B", 0.0295, 0.6625, 0.949], ["B", 0.416, 0.1136, 0.8114], ["O", 0.8102, 0.5294, 0.7853], ["B", 0.9968, 0.1659, 0.7436], ["O", 0.1817, 0.3041, 0.9613], ["O", 0.8293, 0.3016, 0.9209], ["O", 0.7796, 0.8054, 0.9218], ["B", 0.2372, 0.2344, 0.9473], ["Nd", 0.1154, 0.1683, 0.6792], ["B", 0.2763, 0.4538, 0.8699], ["O", 0.2321, 0.5399, 0.7295], ["O", 0.4524, 0.6681, 0.803], ["O", 0.6425, 0.8792, 0.8248], ["O", 0.747, 0.0004, 0.6853], ["Nd", 0.7716, 0.8998, 0.8685], ["O", 0.288, 0.0176, 0.9238], ["O", 0.2612, 0.482, 0.8977], ["O", 0.8833, 0.6642, 0.7062], ["Nd", 0.4747, 0.8915, 0.6866], ["Nd", 0.8681, 0.5644, 0.8332], ["O", 0.8761, 0.8019, 0.7638], ["O", 0.1615, 0.4504, 0.6835], ["B", 0.2302, 0.9923, 0.6576], ["O", 0.5639, 0.4778, 0.8939], ["O", 0.4317, 0.7421, 0.7405], ["O", 0.3591, 0.6735, 0.6438], ["Nd", 0.039, 0.9267, 0.9154], ["O", 0.0588, 0.511, 0.8168], ["B", 0.2496, 0.2729, 0.7433], ["Nd", 0.0349, 0.2804, 0.916], ["Nd", 0.0277, 0.6548, 0.6713], ["B", 0.7925, 0.8612, 0.9485], ["O", 0.1526, 0.9146, 0.7373], ["O", 0.4328, 0.2213, 0.8277], ["O", 0.9802, 0.9853, 0.6476], ["O", 0.0542, 0.7573, 0.8012], ["O", 0.2251, 0.6877, 0.7676], ["O", 0.994, 0.212, 0.7162], ["B", 0.5925, 0.1714, 0.658], ["Nd", 0.4699, 0.5332, 0.7251], ["O", 0.9557, 0.6666, 0.9261], ["Nd", 0.2506, 0.7566, 0.8202], ["O", 0.4961, 0.6836, 0.6833], ["O", 0.2859, 0.1205, 0.6449], ["O", 0.3317, 0.3696, 0.7628], ["O", 0.8614, 0.6717, 0.645], ["B", 0.6983, 0.4832, 0.7661], ["O", 0.7303, 0.2516, 0.7682], ["O", 0.9225, 0.7871, 0.8643], ["O", 0.1337, 0.7924, 0.9602], ["O", 0.5795, 0.3491, 0.775], ["O", 0.6426, 0.5242, 0.6969], ["O", 0.2146, 0.2076, 0.9192], ["O", 0.2308, 0.8048, 0.703], ["O", 0.6551, 0.2971, 0.6446], ["B", 0.5576, 0.7996, 0.8032], ["O", 0.582, 0.9131, 0.8964], ["O", 0.1578, 0.3432, 0.6414], ["O", 0.7811, 0.3102, 0.8352], ["O", 0.2, 0.9914, 0.6873], ["O", 0.5754, 0.6746, 0.8737], ["O", 0.6719, 0.8316, 0.9623], ["O", 0.6795, 0.1021, 0.8623], ["B", 0.1237, 0.4873, 0.7096], ["O", 0.8528, 0.1894, 0.9616], ["Nd", 0.3699, 0.8582, 0.9264], ["B", 0.7979, 0.2642, 0.9491], ["B", 0.5343, 0.8759, 0.7511], ["Nd", 0.7732, 0.1223, 0.8061], ["O", 0.1023, 0.7321, 0.8579], ["B", 0.5908, 0.5605, 0.8694], ["Nd", 0.7563, 0.7669, 0.6776], ["O", 0.2892, 0.2888, 0.7151], ["O", 0.1954, 0.8682, 0.644], ["Nd", 0.7172, 0.4423, 0.9216], ["O", 0.0032, 0.4861, 0.7126], ["O", 0.8323, 0.1458, 0.6434], ["O", 0.1826, 0.213, 0.8125], ["O", 0.3583, 0.6748, 0.9571], ["B", 0.7038, 0.2428, 0.8588], ["B", 0.1972, 0.9049, 0.7116], ["O", 0.1575, 0.969, 0.869], ["B", 0.7486, 0.7292, 0.7522], ["B", 0.2906, 0.6594, 0.7477], ["O", 0.6981, 0.7644, 0.7288], ["O", 0.9458, 0.0526, 0.8238], ["Nd", 0.5038, 0.6257, 0.9249]]}, "structure_after_r2scan": {"lattice_angstrom": [[9.567, 5.524, 0.0], [-9.567, 5.524, 0.0], [0.0, 0.0, 46.372]], "sites_fractional": [["Ga", 0.9998, 0.4954, 0.6035], ["Ga", 0.1681, 0.8402, 0.604], ["Ga", 0.9944, 0.9976, 0.6089], ["Ga", 0.1633, 0.3323, 0.6017], ["Ga", 0.334, 0.6689, 0.6042], ["Ga", 0.3279, 0.1634, 0.6063], ["Ga", 0.4985, 0.508, 0.6055], ["Ga", 0.6689, 0.8393, 0.6027], ["Ga", 0.5016, 0.0045, 0.604], ["Ga", 0.6626, 0.3283, 0.6065], ["Ga", 0.8345, 0.6685, 0.6068], ["Ga", 0.8305, 0.1623, 0.6045], ["N", 0.1655, 0.6692, 0.5921], ["N", 0.3348, 0.0034, 0.5906], ["N", 0.1632, 0.1642, 0.5919], ["N", 0.3305, 0.5012, 0.5903], ["N", 0.4986, 0.836, 0.5907], ["N", 0.496, 0.3357, 0.5938], ["N", 0.6687, 0.6695, 0.5914], ["N", 0.8369, 0.0017, 0.5899], ["N", 0.6676, 0.1677, 0.5902], ["N", 0.8314, 0.4974, 0.5929], ["N", 0.9997, 0.8354, 0.5917], ["N", 0.9951, 0.3298, 0.59], ["Ga", 0.1668, 0.6675, 0.5492], ["Ga", 0.3338, 0.0008, 0.5488], ["Ga", 0.1654, 0.1647, 0.5497], ["Ga", 0.3336, 0.5003, 0.5486], ["Ga", 0.5001, 0.8342, 0.5488], ["Ga", 0.4991, 0.3334, 0.5503], ["Ga", 0.6676, 0.6671, 0.5493], ["Ga", 0.8351, 0.0008, 0.5488], ["Ga", 0.6672, 0.167, 0.5489], ["Ga", 0.8324, 0.4997, 0.5499], ["Ga", 0.9993, 0.8342, 0.5498], ["Ga", 0.9985, 0.3322, 0.5483], ["N", 0.0, 0.5, 0.5353], ["N", 0.1667, 0.8333, 0.5353], ["N", 0.0, 0.0, 0.5353], ["N", 0.1667, 0.3333, 0.5353], ["N", 0.3333, 0.6667, 0.5353], ["N", 0.3333, 0.1667, 0.5353], ["N", 0.5, 0.5, 0.5353], ["N", 0.6667, 0.8333, 0.5353], ["N", 0.5, 0.0, 0.5353], ["N", 0.6667, 0.3333, 0.5353], ["N", 0.8333, 0.6667, 0.5353], ["N", 0.8333, 0.1667, 0.5353], ["Ga", 0.0, 0.5, 0.493], ["Ga", 0.1667, 0.8333, 0.493], ["Ga", 0.0, 0.0, 0.493], ["Ga", 0.1667, 0.3333, 0.493], ["Ga", 0.3333, 0.6667, 0.493], ["Ga", 0.3333, 0.1667, 0.493], ["Ga", 0.5, 0.5, 0.493], ["Ga", 0.6667, 0.8333, 0.493], ["Ga", 0.5, 0.0, 0.493], ["Ga", 0.6667, 0.3333, 0.493], ["Ga", 0.8333, 0.6667, 0.493], ["Ga", 0.8333, 0.1667, 0.493], ["N", 0.1667, 0.6667, 0.4792], ["N", 0.3333, 1.0, 0.4792], ["N", 0.1667, 0.1667, 0.4792], ["N", 0.3333, 0.5, 0.4792], ["N", 0.5, 0.8333, 0.4792], ["N", 0.5, 0.3333, 0.4792], ["N", 0.6667, 0.6667, 0.4792], ["N", 0.8333, 1.0, 0.4792], ["N", 0.6667, 0.1667, 0.4792], ["N", 0.8333, 0.5, 0.4792], ["N", 0.0, 0.8333, 0.4792], ["N", 1.0, 0.3333, 0.4792], ["Ga", 0.1667, 0.6667, 0.437], ["Ga", 0.3333, 1.0, 0.437], ["Ga", 0.1667, 0.1667, 0.437], ["Ga", 0.3333, 0.5, 0.437], ["Ga", 0.5, 0.8333, 0.437], ["Ga", 0.5, 0.3333, 0.437], ["Ga", 0.6667, 0.6667, 0.437], ["Ga", 0.8333, 1.0, 0.437], ["Ga", 0.6667, 0.1667, 0.437], ["Ga", 0.8333, 0.5, 0.437], ["Ga", 0.0, 0.8333, 0.437], ["Ga", 1.0, 0.3333, 0.437], ["N", 0.0, 0.5, 0.4232], ["N", 0.1667, 0.8333, 0.4232], ["N", 0.0, 0.0, 0.4232], ["N", 0.1667, 0.3333, 0.4232], ["N", 0.3333, 0.6667, 0.4232], ["N", 0.3333, 0.1667, 0.4232], ["N", 0.5, 0.5, 0.4232], ["N", 0.6667, 0.8333, 0.4232], ["N", 0.5, 0.0, 0.4232], ["N", 0.6667, 0.3333, 0.4232], ["N", 0.8333, 0.6667, 0.4232], ["N", 0.8333, 0.1667, 0.4232], ["Ga", 0.0, 0.5, 0.381], ["Ga", 0.1667, 0.8333, 0.381], ["Ga", 0.0, 0.0, 0.381], ["Ga", 0.1667, 0.3333, 0.381], ["Ga", 0.3333, 0.6667, 0.381], ["Ga", 0.3333, 0.1667, 0.381], ["Ga", 0.5, 0.5, 0.381], ["Ga", 0.6667, 0.8333, 0.381], ["Ga", 0.5, 0.0, 0.381], ["Ga", 0.6667, 0.3333, 0.381], ["Ga", 0.8333, 0.6667, 0.381], ["Ga", 0.8333, 0.1667, 0.381], ["N", 0.1667, 0.6667, 0.3672], ["N", 0.3333, 1.0, 0.3672], ["N", 0.1667, 0.1667, 0.3672], ["N", 0.3333, 0.5, 0.3672], ["N", 0.5, 0.8333, 0.3672], ["N", 0.5, 0.3333, 0.3672], ["N", 0.6667, 0.6667, 0.3672], ["N", 0.8333, 1.0, 0.3672], ["N", 0.6667, 0.1667, 0.3672], ["N", 0.8333, 0.5, 0.3672], ["N", 0.0, 0.8333, 0.3672], ["N", 1.0, 0.3333, 0.3672], ["H", 0.3333, 1.0, 0.3452], ["H", 0.1667, 0.1667, 0.3452], ["H", 0.3333, 0.5, 0.3452], ["H", 0.5, 0.8333, 0.3452], ["H", 0.6667, 0.6667, 0.3452], ["H", 0.6667, 0.1667, 0.3452], ["H", 0.8333, 0.5, 0.3452], ["H", 0.0, 0.8333, 0.3452], ["H", 1.0, 0.3333, 0.3452], ["Ga", 0.0063, 0.5046, 0.9996], ["Ga", 0.1685, 0.8274, 0.9989], ["Ga", 0.9915, 0.9945, 0.9997], ["Ga", 0.1692, 0.3327, 0.0005], ["Ga", 0.3411, 0.6678, 0.9949], ["Ga", 0.3312, 0.1658, 0.0024], ["Ga", 0.5108, 0.5009, 0.9957], ["Ga", 0.6663, 0.8371, 0.002], ["Ga", 0.5005, 0.0006, 0.9996], ["Ga", 0.6697, 0.3267, 0.0009], ["Ga", 0.831, 0.6642, 0.0064], ["Ga", 0.8345, 0.1685, 0.001], ["N", 0.1754, 0.6665, 0.0135], ["N", 0.3286, 0.9974, 0.0136], ["N", 0.1604, 0.1606, 0.014], ["N", 0.3411, 0.4999, 0.0113], ["N", 0.4986, 0.8326, 0.0137], ["N", 0.5035, 0.3321, 0.0129], ["N", 0.6671, 0.6685, 0.0146], ["N", 0.8342, 0.003, 0.0149], ["N", 0.6673, 0.1627, 0.0154], ["N", 0.8349, 0.4992, 0.0143], ["N", 0.0015, 0.8318, 0.0132], ["N", 0.0045, 0.3374, 0.0135], ["Ga", 0.1692, 0.6667, 0.0552], ["Ga", 0.3328, 0.9991, 0.0557], ["Ga", 0.1653, 0.1659, 0.056], ["Ga", 0.3353, 0.5016, 0.0542], ["Ga", 0.4984, 0.8328, 0.0554], ["Ga", 0.501, 0.3344, 0.0554], ["Ga", 0.6648, 0.6664, 0.0566], ["Ga", 0.8335, 0.0009, 0.0564], ["Ga", 0.6662, 0.1652, 0.0565], ["Ga", 0.8338, 0.4986, 0.0566], ["Ga", 0.0021, 0.8348, 0.0562], ["Ga", 0.0009, 0.3342, 0.0557], ["N", 0.0, 0.5, 0.0698], ["N", 0.1667, 0.8333, 0.0698], ["N", 0.0, 0.0, 0.0698], ["N", 0.1667, 0.3333, 0.0698], ["N", 0.3333, 0.6667, 0.0698], ["N", 0.3333, 0.1667, 0.0698], ["N", 0.5, 0.5, 0.0698], ["N", 0.6667, 0.8333, 0.0698], ["N", 0.5, 0.0, 0.0698], ["N", 0.6667, 0.3333, 0.0698], ["N", 0.8333, 0.6667, 0.0698], ["N", 0.8333, 0.1667, 0.0698], ["Ga", 0.0, 0.5, 0.112], ["Ga", 0.1667, 0.8333, 0.112], ["Ga", 0.0, 0.0, 0.112], ["Ga", 0.1667, 0.3333, 0.112], ["Ga", 0.3333, 0.6667, 0.112], ["Ga", 0.3333, 0.1667, 0.112], ["Ga", 0.5, 0.5, 0.112], ["Ga", 0.6667, 0.8333, 0.112], ["Ga", 0.5, 0.0, 0.112], ["Ga", 0.6667, 0.3333, 0.112], ["Ga", 0.8333, 0.6667, 0.112], ["Ga", 0.8333, 0.1667, 0.112], ["N", 0.1667, 0.6667, 0.1258], ["N", 0.3333, 1.0, 0.1258], ["N", 0.1667, 0.1667, 0.1258], ["N", 0.3333, 0.5, 0.1258], ["N", 0.5, 0.8333, 0.1258], ["N", 0.5, 0.3333, 0.1258], ["N", 0.6667, 0.6667, 0.1258], ["N", 0.8333, 1.0, 0.1258], ["N", 0.6667, 0.1667, 0.1258], ["N", 0.8333, 0.5, 0.1258], ["N", 0.0, 0.8333, 0.1258], ["N", 1.0, 0.3333, 0.1258], ["Ga", 0.1667, 0.6667, 0.168], ["Ga", 0.3333, 1.0, 0.168], ["Ga", 0.1667, 0.1667, 0.168], ["Ga", 0.3333, 0.5, 0.168], ["Ga", 0.5, 0.8333, 0.168], ["Ga", 0.5, 0.3333, 0.168], ["Ga", 0.6667, 0.6667, 0.168], ["Ga", 0.8333, 1.0, 0.168], ["Ga", 0.6667, 0.1667, 0.168], ["Ga", 0.8333, 0.5, 0.168], ["Ga", 0.0, 0.8333, 0.168], ["Ga", 1.0, 0.3333, 0.168], ["N", 0.0, 0.5, 0.1818], ["N", 0.1667, 0.8333, 0.1818], ["N", 0.0, 0.0, 0.1818], ["N", 0.1667, 0.3333, 0.1818], ["N", 0.3333, 0.6667, 0.1818], ["N", 0.3333, 0.1667, 0.1818], ["N", 0.5, 0.5, 0.1818], ["N", 0.6667, 0.8333, 0.1818], ["N", 0.5, 0.0, 0.1818], ["N", 0.6667, 0.3333, 0.1818], ["N", 0.8333, 0.6667, 0.1818], ["N", 0.8333, 0.1667, 0.1818], ["Ga", 0.0, 0.5, 0.224], ["Ga", 0.1667, 0.8333, 0.224], ["Ga", 0.0, 0.0, 0.224], ["Ga", 0.1667, 0.3333, 0.224], ["Ga", 0.3333, 0.6667, 0.224], ["Ga", 0.3333, 0.1667, 0.224], ["Ga", 0.5, 0.5, 0.224], ["Ga", 0.6667, 0.8333, 0.224], ["Ga", 0.5, 0.0, 0.224], ["Ga", 0.6667, 0.3333, 0.224], ["Ga", 0.8333, 0.6667, 0.224], ["Ga", 0.8333, 0.1667, 0.224], ["N", 0.1667, 0.6667, 0.2378], ["N", 0.3333, 1.0, 0.2378], ["N", 0.1667, 0.1667, 0.2378], ["N", 0.3333, 0.5, 0.2378], ["N", 0.5, 0.8333, 0.2378], ["N", 0.5, 0.3333, 0.2378], ["N", 0.6667, 0.6667, 0.2378], ["N", 0.8333, 1.0, 0.2378], ["N", 0.6667, 0.1667, 0.2378], ["N", 0.8333, 0.5, 0.2378], ["N", 0.0, 0.8333, 0.2378], ["N", 1.0, 0.3333, 0.2378], ["H", 0.3333, 1.0, 0.2598], ["H", 0.1667, 0.1667, 0.2598], ["H", 0.3333, 0.5, 0.2598], ["H", 0.5, 0.8333, 0.2598], ["H", 0.6667, 0.6667, 0.2598], ["H", 0.6667, 0.1667, 0.2598], ["H", 0.8333, 0.5, 0.2598], ["H", 0.0, 0.8333, 0.2598], ["H", 1.0, 0.3333, 0.2598], ["O", 0.9395, 0.0638, 0.8939], ["O", 0.0004, 0.2695, 0.8235], ["O", 0.3295, 0.361, 0.8628], ["Nd", 0.9719, 0.6499, 0.7545], ["Nd", 0.4021, 0.3997, 0.8138], ["B", 0.0382, 0.1643, 0.8206], ["B", 0.5676, 0.006, 0.8825], ["O", 0.3047, 0.184, 0.9622], ["O", 0.2209, 0.4602, 0.8364], ["O", 0.5845, 0.8923, 0.7774], ["Nd", 0.7577, 0.1829, 0.7212], ["B", 0.0867, 0.4153, 0.8257], ["O", 0.4998, 0.5658, 0.6433], ["B", 0.5951, 0.2369, 0.7776], ["O", 0.5542, 0.966, 0.7315], ["O", 0.0355, 0.4861, 0.644], ["O", 0.628, 0.5802, 0.7632], ["B", 0.1061, 0.4249, 0.6556], ["B", 0.44, 0.6336, 0.6564], ["O", 0.678, 0.8785, 0.6416], ["O", 0.4849, 0.0168, 0.9619], ["O", 0.5169, 0.1197, 0.7945], ["O", 0.6187, 0.5318, 0.8427], ["O", 0.9375, 0.9527, 0.9605], ["O", 0.734, 0.4667, 0.7364], ["B", 0.0556, 0.8242, 0.8622], ["O", 0.5736, 0.5236, 0.9587], ["O", 0.4426, 0.0004, 0.8822], ["O", 0.4818, 0.2405, 0.9265], ["O", 0.1051, 0.1602, 0.7532], ["O", 0.8745, 0.1258, 0.7603], ["O", 0.7174, 0.3198, 0.9635], ["B", 0.7328, 0.54, 0.7126], ["O", 0.5062, 0.0304, 0.6437], ["B", 0.3659, 0.1418, 0.9383], ["B", 0.7477, 0.0082, 0.6564], ["O", 0.0059, 0.535, 0.9609], ["O", 0.6452, 0.3039, 0.877], ["Nd", 0.3786, 0.1798, 0.8788], ["Nd", 0.0658, 0.9631, 0.7884], ["O", 0.2797, 0.9788, 0.8063], ["O", 0.583, 0.1435, 0.6873], ["B", 0.0262, 0.6597, 0.9496], ["B", 0.3998, 0.1003, 0.8107], ["O", 0.788, 0.5185, 0.7856], ["B", 0.983, 0.1558, 0.7431], ["O", 0.1676, 0.3039, 0.9608], ["O", 0.8229, 0.3037, 0.9209], ["O", 0.7847, 0.8141, 0.9223], ["B", 0.2219, 0.2318, 0.9473], ["Nd", 0.1189, 0.1772, 0.6793], ["B", 0.2438, 0.4155, 0.8643], ["O", 0.2178, 0.5332, 0.7292], ["O", 0.4166, 0.6998, 0.8068], ["O", 0.6245, 0.9016, 0.8259], ["O", 0.7252, 0.9871, 0.6853], ["Nd", 0.7661, 0.9031, 0.8652], ["O", 0.2775, 0.0178, 0.9259], ["O", 0.1824, 0.433, 0.8876], ["O", 0.8631, 0.6569, 0.7054], ["Nd", 0.4585, 0.8855, 0.6862], ["Nd", 0.852, 0.5566, 0.8322], ["O", 0.8577, 0.793, 0.7633], ["O", 0.1428, 0.4369, 0.6843], ["B", 0.2155, 0.9897, 0.6582], ["O", 0.5752, 0.4991, 0.895], ["O", 0.4132, 0.7298, 0.7434], ["O", 0.3508, 0.6735, 0.6442], ["Nd", 0.0312, 0.9281, 0.9127], ["O", 0.0439, 0.5028, 0.8175], ["B", 0.2372, 0.2755, 0.7451], ["Nd", 0.0143, 0.2644, 0.9155], ["Nd", 0.0135, 0.6554, 0.6724], ["B", 0.8021, 0.8736, 0.9488], ["O", 0.1297, 0.9021, 0.7372], ["O", 0.4186, 0.2046, 0.8286], ["O", 0.9835, 0.9945, 0.6482], ["O", 0.0276, 0.7459, 0.8001], ["O", 0.1939, 0.6775, 0.7656], ["O", 0.9771, 0.1885, 0.7145], ["B", 0.5814, 0.1621, 0.6584], ["Nd", 0.4535, 0.5334, 0.7273], ["O", 0.9411, 0.6652, 0.9294], ["Nd", 0.2248, 0.7423, 0.8169], ["O", 0.481, 0.6789, 0.6843], ["O", 0.2816, 0.1193, 0.6457], ["O", 0.3167, 0.3736, 0.7648], ["O", 0.8474, 0.671, 0.6458], ["B", 0.6767, 0.475, 0.7664], ["O", 0.708, 0.2401, 0.7654], ["O", 0.916, 0.7915, 0.8651], ["O", 0.1414, 0.7879, 0.9595], ["O", 0.5577, 0.3385, 0.7746], ["O", 0.6194, 0.5194, 0.698], ["O", 0.1942, 0.196, 0.9197], ["O", 0.2199, 0.8052, 0.7018], ["O", 0.6424, 0.288, 0.645], ["B", 0.5367, 0.8187, 0.8049], ["O", 0.5843, 0.9111, 0.8987], ["O", 0.1468, 0.3417, 0.6416], ["O", 0.7658, 0.3035, 0.8346], ["O", 0.1838, 0.9902, 0.6878], ["O", 0.5745, 0.6835, 0.873], ["O", 0.6814, 0.8437, 0.9628], ["O", 0.6818, 0.1081, 0.8659], ["B", 0.1097, 0.4848, 0.7095], ["O", 0.8467, 0.1924, 0.9617], ["Nd", 0.3729, 0.872, 0.9281], ["B", 0.7928, 0.2683, 0.949], ["B", 0.5208, 0.8662, 0.7514], ["Nd", 0.7595, 0.1235, 0.8043], ["O", 0.0805, 0.7174, 0.8561], ["B", 0.5883, 0.5676, 0.8691], ["Nd", 0.7336, 0.7555, 0.6792], ["O", 0.2782, 0.2913, 0.7169], ["O", 0.18, 0.8643, 0.6448], ["Nd", 0.7072, 0.4378, 0.9212], ["O", 0.9933, 0.492, 0.7119], ["O", 0.8188, 0.1375, 0.644], ["O", 0.1659, 0.1885, 0.814], ["O", 0.3711, 0.6847, 0.9557], ["B", 0.6968, 0.2432, 0.8595], ["B", 0.1805, 0.9002, 0.7115], ["O", 0.158, 0.9568, 0.8701], ["B", 0.7284, 0.722, 0.7526], ["B", 0.2693, 0.6513, 0.7478], ["O", 0.6774, 0.7583, 0.7295], ["O", 0.9225, 0.0317, 0.8205], ["Nd", 0.5383, 0.6599, 0.9247]]}, "definitions": "The barrier for holes is the channel's valence edge less the insulator's, and that for electrons is the insulator's conduction edge less the channel's. By our own rule, the glass's valence edge passes over one filled level for every 20 anions, which in oxides usually puts it 0.2 to 0.7 eV under the highest, and with nitrogen can put it further. Its conduction edge passes over up to as many empty levels that are spread over fewer than ten atoms.", "run_times": ["r²SCAN and HSE06 on the channel's crystal in our DFT code (4 atoms): 11 s on 16 vCPUs (Intel Xeon).", "melt, quench and vibrations of the glass with PET-MAD, 6 runs (115 atoms): 2,165 to 6,519 s each on 4 vCPUs (AMD EPYC).", "r²SCAN relaxation of the glass in our DFT code, 6 runs (115 atoms): 483 to 1,051 s each on 16 vCPUs (Intel Xeon).", "levels of the glass in our DFT code, once with HSE06 and twice with dielectric-dependent PBE0, 6 runs (115 atoms): 318 to 450 s each on 16 vCPUs (Intel Xeon).", "melt and quench of the insulator on the channel with PET-MAD, 10 runs (297 atoms): 1,228 to 1,714 s each on 16 vCPUs (AMD EPYC).", "r²SCAN relaxation of the stack in our DFT code, 10 runs (387 atoms): 677 to 1,624 s each on 16 vCPUs (Intel Xeon)."]}